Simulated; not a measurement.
{"material": "amorphous Si₅₄Al₄₆ oxide", "nominal_atomic_percent": {"Al": 16.61, "O": 63.9, "Si": 19.49}, "how_its_cells_were_made": "The learned potential PET-MAD-S 1.6 cooled 6 melts of about 97 atoms (starting temperature 3800 to 4200 K) at 84 to 92 K/ps, with its pressure corrected to DFT's, to 45% of their starting temperature, and then to 300 K in a few ps. VASP, in r²SCAN+rVV10 without spin, then relaxed each glass's atoms and volume at 0 K. Springs kept the hot anions from pairing. So fast a quench leaves more disorder than a real glass has, and the composition may really crystallise or unmix.", "cell": "Number 6 of 6. One cell's values scatter about the glass's.", "atoms_in_the_cell": {"Al": 16, "O": 62, "Si": 19}, "structure": {"method": "A learned potential's quench, last relaxed in r²SCAN+rVV10 by our DFT code.", "cubic_cell_side_angstrom": 10.749, "positions_angstrom": {"Al": [[8.93, 2.02, 2.03], [9.12, 9.82, 2.11], [0.01, 8.31, 3.8], [1.03, 3.77, 1.13], [7.29, 7.55, 1.02], [6.57, 2.74, 0.75], [1.88, 1.23, 5.26], [2.02, 10.34, 9.61], [9.92, 5.35, 2.32], [9.64, 3.8, 10.15], [3.4, 7.76, 9.64], [1.36, 5.27, 8.98], [4.98, 5.4, 8.06], [4.21, 0.65, 6.3], [7.51, 6.89, 7.14], [3.33, 2.1, 0.57]], "O": [[5.54, 1.63, 6.42], [4.44, 7.19, 8.26], [7.7, 0.54, 5.51], [3.86, 6.46, 3.54], [7.13, 3.18, 5.05], [2.39, 4.3, 5.17], [4.62, 5.65, 1.23], [4.95, 2.41, 0.86], [7.76, 10.51, 2.95], [5.98, 4.96, 3.41], [4.41, 9.81, 6.99], [10.41, 8.57, 2.0], [1.29, 10.14, 0.42], [0.99, 2.31, 4.34], [6.18, 7.82, 6.54], [0.44, 6.51, 8.25], [9.52, 2.27, 9.43], [10.29, 8.05, 10.15], [2.14, 4.25, 7.84], [8.67, 7.62, 8.14], [2.81, 3.86, 0.66], [0.63, 4.16, 10.16], [3.45, 0.56, 10.29], [10.09, 0.56, 1.64], [9.8, 3.55, 1.27], [9.77, 0.7, 7.21], [2.39, 8.86, 8.9], [9.21, 1.72, 3.74], [0.76, 4.39, 2.88], [3.48, 0.6, 4.58], [5.9, 10.49, 10.6], [8.65, 4.76, 3.58], [8.04, 9.3, 0.69], [1.18, 10.6, 5.96], [3.84, 8.98, 3.65], [1.59, 7.84, 4.19], [7.34, 3.01, 2.35], [1.7, 10.62, 2.94], [4.48, 4.44, 6.73], [4.11, 0.09, 1.91], [3.59, 7.57, 5.89], [9.01, 5.31, 9.58], [7.17, 3.95, 10.44], [6.21, 7.38, 2.35], [6.76, 5.53, 8.14], [9.74, 9.75, 4.12], [2.68, 6.15, 10.11], [8.83, 6.7, 1.4], [8.3, 6.02, 5.89], [2.95, 2.07, 6.49], [10.0, 6.68, 3.87], [10.55, 4.55, 5.34], [7.79, 2.28, 7.49], [6.79, 6.68, 10.39], [4.1, 8.68, 0.23], [1.21, 0.58, 8.5], [0.41, 6.11, 1.22], [4.63, 4.59, 9.56], [8.08, 0.1, 9.14], [7.77, 1.33, 0.68], [1.6, 1.93, 1.25], [10.71, 9.05, 7.7]], "Si": [[1.01, 3.89, 4.44], [7.41, 5.38, 9.69], [8.82, 1.35, 8.34], [10.26, 7.38, 0.83], [0.38, 10.57, 7.36], [7.48, 10.67, 10.62], [5.18, 6.18, 2.66], [3.3, 10.4, 3.25], [7.18, 3.95, 3.66], [10.22, 7.75, 8.52], [4.42, 10.24, 0.4], [0.97, 0.42, 1.56], [4.67, 8.22, 6.9], [3.16, 7.66, 4.35], [3.75, 5.05, 0.05], [8.62, 0.29, 4.22], [7.05, 1.92, 6.1], [3.02, 3.78, 6.6], [9.39, 5.56, 4.89]]}}, "density": {"method": "The volume that VASP's r²SCAN+rVV10 gave after the learned potential's quench.", "known_error": "It was 4% from the measured density (root mean square) in 45 oxide glasses and dense films.", "g_per_cm3": 2.62}, "thermal_conductivity": {"method": "Calculated by the harmonic theory of Allen and Feldman, in r²SCAN+rVV10 without spin, by our plane-wave PAW DFT code. That relaxed the cell's atoms again at its volume, to 0.003 eV/Å, and found its force constants by perturbation theory, at 500 eV and Γ. They were interpolated to 4×4×4 wavevectors, with the long-ranged forces of the Born charges. A mode's diffusivity sums its couplings to the others by the heat flux, and we gave that sum's delta function a Gaussian's standard deviation of 1.6 meV, which is four spacings of the lower half of the modes. The modes have Bose–Einstein statistics, and the structure is frozen at every temperature. Anharmonicity, the long free paths of sound waves, any electrons' heat and a film's interfaces are left out.", "known_error": "It usually reads low, and it failed its check on films. For about 55 bulk oxide glasses at room temperature, it gave a median 0.8 of the measured value, and 0.65 to 1.1 for eight in ten. About a quarter of those were measured as diffusivities, which we multiplied by our own heat capacities. For 19 oxide and nitride films the median was 0.8 too, but that range was 0.5 to 1.6, and it predicted the changes between one laboratory's films no better than assuming none. In–Zn and In–Ga–Zn oxides read 0.45 to 0.75, and no oxide of Hf or Zr could be checked. Other temperatures are nearly unchecked, and the cold values can be much lower still, as Si₃N₄'s was at 100 K.", "at_300_k_w_per_m_k": 1.04, "along_x_y_and_z_at_300_k_w_per_m_k": [1.05, 1.09, 0.981], "by_temperature_w_per_m_k": {"100 K": 0.488, "150 K": 0.699, "200 K": 0.849, "250 K": 0.958, "300 K": 1.04, "400 K": 1.15, "500 K": 1.22, "600 K": 1.26}}, "dielectric_response": {"method": "Perturbation theory in r²SCAN+rVV10 by our DFT code, on a shifted 2×2×2 mesh, with the ions' part from the harmonic modes at Γ. One soft mode can dominate that part in a cell.", "known_error": "These weren't themselves checked against measurements. In 356 oxide cells both constants were a median 2% above those of a method in VASP, whose static constant erred by about 25% against measured oxides. That one was 1.6 to 1.8 times too high for five of nine films with much La or Zr, and only 0.4 to 0.6 of the four highest measured constants, those of Nb₂O₅, SrTa₂O₆, LaLuO₃ and a bismuth borate.", "electronic_dielectric_constant": 2.43, "static_dielectric_constant": 5.99, "mean_born_charges_e": {"Al": 2.72, "O": -1.69, "Si": 3.21}}, "run_times": ["r²SCAN+rVV10 relaxation, perturbation theory with a field and Allen–Feldman sums in our DFT code (97 atoms): 392 s on 16 vCPUs (AMD EPYC)."]}